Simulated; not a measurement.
{"formula": "Ti6Ga2C", "space_group": "P4/mmm", "property": "orbital make-up of the electronic states", "method": {"name": "r²SCAN, with Löwdin's projections of the states", "program": "our DFT code", "known_error": "In our tests on 61 crystals, our DFT code and VASP agreed within 0.05 eV on a centre and 1 point on a share nine times in ten, but another choice of orbitals often changes a share by 10 to 60% of itself, and typically moves a centre by 0.1 eV, or by 0.3 for an early metal's d and 0.7 for a metal's p."}, "notes": ["Our DFT code projects the states on free atoms' orbitals, made orthogonal by Löwdin's method, and our own script averages over energy, so counts and shares are approximate.", "A shell's centre is the mean energy of the middle 80% of its filled states, over all its element's atoms, and its marks are the means around their 10% and 90% points. Its count includes its share of the bonds, so a formally empty shell has one too.", "Energies are from the Fermi level, and states are counted down to −17 eV. A shell may have gaps between its marks, so its centre is a mean and needn't be a level. Weight in a distant band can pull a mark far out, and the centre too.", "Densities of states are of both spins, and are converged to about 5%, except beside narrow peaks and in dips. Those at the Fermi level are averaged over about 0.1 eV, so beside a steep edge they take in its tail.", "The rest of the states lies in shells that aren't named, such as most elements' outer s, or in no orbital, as between the atoms. Most metals' empty p shells aren't projected on, so their neighbours' counts and shares take in part of that weight.", "The remaining notes are on the crystal's structure and ground state.", "r²SCAN can give a metal moments that are too large, or that the real one lacks, and can choose the wrong order."], "values": {"filled_shells": {"Ti 3d": {"electrons_per_atom": 2.9, "centre_eV": -1.75, "lower_mark_eV": -4.8, "upper_mark_eV": -0.3}, "Ga 4s": {"electrons_per_atom": 1.2, "centre_eV": -7.07, "lower_mark_eV": -7.9, "upper_mark_eV": -4.8}, "Ga 4p": {"electrons_per_atom": 2.7, "centre_eV": -2.58, "lower_mark_eV": -4.7, "upper_mark_eV": -1.5}, "C 2p": {"electrons_per_atom": 3.4, "centre_eV": -3.88, "lower_mark_eV": -5.2, "upper_mark_eV": -2.4}}, "states_at_the_fermi_level_per_eV_per_atom": 0.7, "mean_states_per_eV_per_atom_in_ranges_from_the_fermi_level": {"−1.5 to 0 eV": 0.66, "−0.3 to 0 eV": 0.61, "0 to 0.3 eV": 0.92, "0 to 1.5 eV": 0.95}, "shares_at_the_fermi_level_percent": {"Ti 3d": 88, "Ga 4p": 6, "C 2p": 1, "the rest": 5}, "states_at_the_fermi_level_per_eV_per_atom_of_its_element": {"Ti 3d": 0.93, "Ga 4s": 0.009, "Ga 4p": 0.18, "C 2p": 0.077}}, "structure": {"cell": {"a": 4.143, "c": 7.948}, "sites": [["Ti", "2e", 0, 0.5, 0.5], ["Ti", "2f", 0, 0.5, 0], ["Ti", "2g", 0, 0, 0.2652], ["Ga", "2h", 0.5, 0.5, 0.2514], ["C", "1a", 0, 0, 0]], "relaxed_in": "r²SCAN", "starting_structure": "a calculated one, made by putting other elements into a structure from the Materials Project or the Crystallography Open Database and relaxing it with the learned potential PET-OMat"}, "ground_state": {"method": "r²SCAN", "program": "our DFT code", "energy_above_hull_meV_per_atom": 36, "magnetic_order": "antiferromagnetic"}, "notes_on_the_results": {"notes": ["Within 1.5 eV of the Fermi level the density of states, per eV and atom and averaged over about 0.1 eV, is highest (1.16) at +0.40 eV. Within 1.5 eV of the Fermi level it is lowest (0.34) at −1.35 eV."]}, "run_times": {"this_property": ["Our DFT code, r²SCAN single point with density of states (9 atoms, 405 k-points, 2,304-point k-mesh for the density of states, spin-polarised): 47 s on 16 vCPUs (AMD EPYC)."]}}